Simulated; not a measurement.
{"formula": "La2O2(SO4)", "space_group": "C2/c", "property": "point defect", "of": {"defect": "Mg on La's site"}, "method": {"name": "HSE06 supercell at one k-point, with the atoms held where r²SCAN left them after a search in PBEsol, and corrected for its size", "program": "VASP 6.6.1, with our DFT code for the band gap and the permittivities, and pydefect 0.10.1 for the correction", "known_error": "Only two deep acceptors' levels were checked, which were 0.06 and 0.13 eV deeper than measured."}, "notes": ["Charges from +3 to −1 were calculated, in a supercell of 72 atoms whose images lie 9.6 Å apart. There, at one mean-value k-point, away from Γ, VASP relaxed 14 defect structures with PBEsol, and then, with r²SCAN, the best at each charge that the defect held. A relaxation stops, often at its first step in the second functional, once it is predicted to gain under 4 meV more in the first or 8 meV in the second, and that gain is counted. One that runs out of steps may have up to 50 meV left. The size correction (after Kumagai and Oba) uses a static permittivity of 10.3 to 17.3 by axis.", "This Mg has no valence electron left to give once the defect's charge is −1, so at +1 the further holes are on the host's atoms. Only the nearest neighbours are listed, so longer bonds may be left out.", "The remaining notes are on the crystal's structure and ground state.", "The gap in r²SCAN is typically 20 to 30% too narrow, by our tests."], "caution": "Some of these results are doubtful; see the notes after them.", "structure": {"cell": {"a": 14.409, "b": 4.288, "c": 8.389, "beta": 107.05}, "sites": [["La", "8f", 0.1673, 0.0057, 0.0836], ["S", "4e", 0, 0.442, 0.25], ["O", "8f", 0.001, 0.2387, 0.3941], ["O", "8f", 0.0888, 0.3657, 0.7931], ["O", "8f", 0.2473, 0.4869, 0.6236]], "relaxed_in": "r²SCAN", "starting_structure": "a calculated one from the Materials Project"}, "values": {"host_band_gap_eV": 6.79, "stable_charges": [2, 1, -1], "transition_levels": [{"charges": "+2/+1", "above_valence_band_eV": 1.01, "below_conduction_band_eV": 5.78}, {"charges": "+1/-1", "above_valence_band_eV": 1.43, "below_conduction_band_eV": 5.37}]}, "ground_state": {"method": "r²SCAN", "program": "our DFT code", "energy_above_hull_meV_per_atom": 0, "magnetic_order": "none"}, "notes_on_the_results": {"notes": ["VASP then ran HSE06 on four of the defect's structures and on the perfect cell, with the atoms held. Those are the states that were stable in r²SCAN or might become so, and the hybrid hasn't tested any other charge. The valence-band top is the perfect cell's highest level, moved by r²SCAN's step from its k-point to the true top, and the gap of 6.8 eV is HSE06's by our DFT code.", "As the Fermi level rises through the gap, the defect's charge goes from +2 to +1, then −1. (+2/+1) lies 1.01 eV above the valence-band top and 5.78 eV below the conduction-band bottom. (+1/−1) lies 1.43 eV above the valence-band top and 5.37 eV below the conduction-band bottom. It takes more than one electron at once (negative U), and there the charge 0 lies 0.56 eV higher.", "Counting from the valence-band top, the study from r²SCAN's energies, in the same gap, has (+2/+1) at 0.95 eV; (+1/−1) at 1.35 eV.", "At a charge of −1, it has 5 O at 2.06 to 2.47 Å, where La had 8 O at 2.38 to 2.84 Å (of which 4 O are now 3.40 to 3.63 Å away), and lies 0.9 Å off the site. At a charge of +1, it has 5 O at 2.01 to 2.93 Å, where La had 8 O at 2.38 to 2.84 Å (of which 3 O are now 2.69 to 3.24 Å away), and lies 0.5 Å off the site, and one O atom has moved 1.3 Å towards the defect's site, and two O have formed a bond of 1.50 Å. At a charge of +2, with one unpaired electron and 96% of the atoms' spin on two O, it has 6 O at 1.99 to 2.99 Å, where La had 8 O at 2.38 to 2.84 Å (of which 2 O are now 2.82 to 3.19 Å away), and lies 0.7 Å off the site, and one O atom has moved 1.4 Å towards the defect's site, and two O have formed a bond of 1.34 Å.", "At a charge of +2, HSE06 leaves a force of 1.1 eV/Å, net of any in the perfect cell, on an atom, so that state might gain up to some tenths of an eV by relaxing.", "Much of the conduction-band bottom lies on La, whose 4f levels r²SCAN misplaces, so the defect's levels are less sure than usual.", "HSE06 often makes so wide a gap too narrow, by a few tenths of an eV or, in the widest, by over 2 eV, so levels may lie further from one edge or both than is given, and one just inside the true gap may be missed."]}, "run_times": {"this_property": ["Our DFT code, r²SCAN single point (18 atoms, 36 k-points): 9 s on 4 vCPUs (AMD EPYC).", "Our DFT code, HSE06 single point with band energies (18 atoms, 30 k-points, bands at 3 k-points): 90 s on 16 vCPUs (AMD EPYC).", "Our DFT code, r²SCAN single point with band energies (18 atoms, 80 k-points, bands at 4 k-points): 16 s on 4 vCPUs (AMD EPYC).", "Our DFT code, r²SCAN DFPT Γ-point phonons, permittivity and Born charges with their ground state (18 atoms, 36 k-points, further k-points of its own for the field's response): 34 s on 16 vCPUs (AMD EPYC).", "pydefect, finite-size charge corrections, 18 runs: 2 to 3 s each on 4 vCPUs, summing to 46 s.", "Its runs, timed or not, include those on the perfect crystal, and the semilocal search for the defect's structures."]}}